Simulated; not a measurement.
{"formula": "EuPtGe", "space_group": "P2_13", "property": "magnetic ground state among collinear orders", "method": {"name": "r²SCAN", "program": "our DFT code", "known_error": "On compounds whose moments are Eu's in our tests, it told rightly whether a magnet has a net moment or is an antiferromagnet in 40 of 65, gave a net moment to 25 of the 51 antiferromagnets, and gave moments to all 6 that have no magnetic order. Its competing phases and elements may have used one too. Put on one zero, their energies agreed within 0.13 meV per atom in nine of ten, but about one magnetic run in fifty ended in another state."}, "notes": ["The moments are spins alone, and a site's is that within a sphere whose radius is about 0.4 of its atom's shortest bond.", "The values with spin–orbit coupling rest on a further run, with no atom moved and the spins started along c. All the others leave it out.", "The polarisation is averaged over about 0.1 eV.", "Eu's filled 4f levels lie too high, and can add states of one spin at the Fermi level, so the polarisation may be far too large.", "r²SCAN puts Eu's filled 4f levels too high, which narrows the gap of a compound of divalent Eu or closes it, and its volume can be 5% too small.", "r²SCAN can choose the wrong magnetic order in a metal."], "caution": "Some of these results are doubtful; see the notes after them.", "values": {"magnetic_order": "ferromagnetic", "kind_of_order_is_decided_in_this_method": false, "net_moment_μB_per_formula_unit": 6.96, "magnetisation_T": 1.16, "site_moments_μB": {"Eu": 6.82}, "spin_polarisation_at_fermi_level_percent": 63, "with_spin_orbit": {"sizes_of_spin_moments_μB": {"Eu": 6.77}, "net_spin_moment_μB_per_formula_unit": 6.92}, "without_it_on_the_same_k_points": {"sizes_of_spin_moments_μB": {"Eu": 6.82}, "net_spin_moment_μB_per_formula_unit": 6.96}, "list_of_orders": [{"order": "parallel spins", "energy_meV_per_magnetic_atom": 0}, {"order": "spins opposed in half of the Eu–Eu pairs at 4.00 Å, half at 6.12 Å and all at 6.53 Å", "energy_meV_per_magnetic_atom": 1.6}, {"order": "spins opposed in 2/3 of the Eu–Eu pairs at 4.00 Å, 1/3 at 6.12 Å and 2/3 at 6.53 Å", "energy_meV_per_magnetic_atom": 1.7}, {"order": "spins opposed in 2/3 of the Eu–Eu pairs at 4.00 Å, 2/3 at 6.12 Å and 1/3 at 6.53 Å", "energy_meV_per_magnetic_atom": 1.9}]}, "structure": {"cell": {"a": 6.532}, "sites": [["Eu", "4a", 0.124, 0.124, 0.124], ["Pt", "4a", 0.8273, 0.8273, 0.8273], ["Ge", "4a", 0.4227, 0.4227, 0.4227]], "relaxed_in": "r²SCAN", "starting_structure": "a measured one from the Crystallography Open Database"}, "measured": ["The measured magnetic order is antiferromagnetic, at 2.3 K, by neutron diffraction, on a polycrystal (Franco et al., Experimental Report 5-31-2537, 2018).", "A real order can be non-collinear, or repeat over a longer distance than any of the few arrangements that are calculated."], "ground_state": {"method": "r²SCAN", "program": "our DFT code", "energy_above_hull_meV_per_atom": 0}, "repeats": [{"of": "relaxation and ground state", "report": ["VASP relaxed EuPtGe again in r²SCAN, from our DFT code's structure but with its own starting spins, with VASP's own PAW files and energies of the elements. Our DFT code's values are in brackets.", "It has space group P2_13, with a = 6.527 Å (6.532 Å), and no atom shifted by more than 0.018 Å within the cell.", "Formation energy: −1.024 eV per atom (−1.018).", "Volume: 23.18 Å³ per atom (23.23).", "Gap: 0.00 eV (0.00).", "Net moment: 6.94 μB per formula unit (6.96).", "Largest site moment: 6.79 μB (6.82).", "Magnetism: undecided, since the lowest states are too close to rank with confidence. One has opposed spins and no net moment, and the results here are for another, which is ferromagnetic, with a net moment of 6.94 μB per formula unit (μ₀M = 1.163 T). The moments within atomic spheres, whose radii are about 0.4 of each atom's shortest bond and so grow with it, are Eu 6.79 μB.", "This is the lowest state found from eight collinear starts. On the structure relaxed from parallel spins, rougher runs with fewer k-points give the states these energies in meV per Eu, by the share of Eu–Eu pairs that are opposed: parallel, 0; half at 4.00 Å, half at 6.10 Å and all at 6.53 Å, +0.4; 2/3 at 4.00 Å, 1/3 at 6.10 Å and 2/3 at 6.53 Å, +0.8; 2/3 at 4.00 Å, 2/3 at 6.10 Å and 1/3 at 6.53 Å, +1.1. The list leaves out further states, from +2.2 up."], "run_times": {"this_calculation": ["VASP, r²SCAN single point, 2 runs (12 atoms, spin-polarised, light settings): 4.9 min (3×3×3 k-mesh) and 13 min (128 k-points) on 4 vCPUs (AMD EPYC).", "VASP, r²SCAN single point, 9 runs (spin-polarised): from 8.5 min (12 atoms, 128 k-points, light settings) to 68 min (24 atoms, 64 k-points, light settings) on 16 vCPUs, summing to 5.2 h.", "VASP, r²SCAN single point (24 atoms, 128 k-points, spin-polarised): 76 min on 32 vCPUs (AMD EPYC).", "The learned potential PET-OMat, finite-difference Hessian to precondition DFT's relaxation, 2 runs: 11 s (24 atoms) and 12 s (12 atoms) on 4 vCPUs.", "VASP, r²SCAN relaxation (12 atoms, 5×5×5 k-mesh, spin-polarised, 3 steps): 13 min on 16 vCPUs (Intel Xeon).", "VASP, r²SCAN relaxation (24 atoms, 48 k-points, spin-polarised, 3 steps): 63 min on 32 vCPUs (AMD EPYC).", "VASP, r²SCAN single point with band energies (12 atoms, 256 k-points, bands at 35 k-points, spin-polarised): 15 min on 16 vCPUs (Intel Xeon).", "Together these used 166 vCPU-hours."]}}], "notes_on_the_results": {"notes": ["By their coarse meshes of k-points, the list's energies can be several meV off.", "The magnetic order is undecided, since the lowest states are too close to rank with confidence. One of them has opposed spins and no net moment, and the values are for another.", "This is the lowest state found from eight collinear starts. The list's distances and energies, per Eu, are from rougher runs with fewer k-points, on the structure relaxed from parallel spins. With the full k-points, and relaxed only where that promised a gain, the best other state lies 1.0 meV per Eu higher. The list leaves out further states, from +3.2 up.", "Spin–orbit coupling takes the ground state's density of states at the Fermi level from 0.46 to 1.12 per eV per atom. So large a change may come from a sharp peak, and is then unreliable."]}}